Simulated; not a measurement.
{"formula": "MgB2S4O16", "space_group": "C2/c", "property": "Bader charges", "method": {"name": "r²SCAN, with Bader's analysis of the density", "program": "our DFT code", "known_error": "In our tests on over 100 crystals, our DFT code's and VASP's mean charges of an element differed by 0.01 e in the median, and by about 0.3 e at most, in perchlorates, where our DFT code's match a calculation with all the electrons."}, "notes": ["Sites are numbered by element in the order of the structure's list, and are given only where an element's atoms differ by 0.05 e or more.", "A Bader charge is not an oxidation state: in a salt it's usually smaller, and in an alloy it also counts how the atoms share the space.", "Our own script averages the atoms' charges, and gives any maximum of the density on a bond between two like atoms of a non-metal or metalloid to those atoms.", "The remaining notes are on the crystal's structure and ground state.", "The gap in r²SCAN is typically 20 to 30% too narrow, by our tests."], "structure": {"cell": {"a": 17.484, "b": 5.355, "c": 14.377, "beta": 126.06}, "sites": [["Mg", "4e", 0, 0.0916, 0.25], ["B", "8f", 0.2321, 0.2264, 0.1254], ["S", "8f", 0.1312, 0.0764, 0.6657], ["S", "8f", 0.1347, 0.4165, 0.906], ["O", "8f", 0.0778, 0.291, 0.6038], ["O", "8f", 0.0793, 0.3606, 0.3728], ["O", "8f", 0.0839, 0.1844, 0.8684], ["O", "8f", 0.0919, 0.0897, 0.2071], ["O", "8f", 0.1503, 0.0761, 0.0912], ["O", "8f", 0.1955, 0.4442, 0.8626], ["O", "8f", 0.2048, 0.4193, 0.0368], ["O", "8f", 0.2334, 0.1432, 0.7682]], "relaxed_in": "r²SCAN", "starting_structure": "a calculated one from the Open Quantum Materials Database"}, "values": {"mean_charges_e": {"Mg": 1.81, "B": 2.46, "S": 4.1, "O": -1.45}, "charges_of_unlike_sites_e": {"S1": 4.08, "S2": 4.13, "O1": -1.35, "O2": -1.43, "O3": -1.44, "O4": -1.44, "O5": -1.48, "O6": -1.48, "O7": -1.48, "O8": -1.48}, "mean_basin_volumes_Å3": {"Mg": 4.7, "B": 1.1, "S": 3.5, "O": 15.6}}, "ground_state": {"method": "r²SCAN", "program": "our DFT code", "energy_above_hull_meV_per_atom": 0, "magnetic_order": "none"}, "run_times": {"this_property": ["Our DFT code, r²SCAN single point with Bader charges (46 atoms, 108 k-points): 46 s on 16 vCPUs (AMD EPYC)."]}}